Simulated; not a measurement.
{"formula": "Mn2Sn3O8", "space_group": "C2/m", "property": "Bader charges", "method": {"name": "r²SCAN+U (U = 1.7 eV on Mn), with Bader's analysis of the density", "program": "our DFT code", "known_error": "In our tests on over 100 crystals, our DFT code's and VASP's mean charges of an element differed by 0.01 e in the median, and by about 0.3 e at most, in perchlorates, where our DFT code's match a calculation with all the electrons."}, "notes": ["Sites are numbered by element in the order of the structure's list, and are given only where an element's atoms differ by 0.05 e or more.", "A Bader charge is not an oxidation state: in a salt it's usually smaller, and in an alloy it also counts how the atoms share the space.", "Our own script averages the atoms' charges, and gives any maximum of the density on a bond between two like atoms of a non-metal or metalloid to those atoms.", "The values leave out spin–orbit coupling.", "The remaining notes are on the crystal's structure and ground state.", "In our tests on oxides of divalent Mn or Ni, the gap in r²SCAN with a U was mostly too narrow, by up to 1.8 eV.", "r²SCAN+U can choose the wrong magnetic order, or give one to a crystal that really has none."], "values": {"mean_charges_e": {"Mn": 1.55, "Sn": 2.52, "O": -1.33}, "charges_of_unlike_sites_e": {"O1": -1.3, "O2": -1.32, "O3": -1.36}, "mean_basin_volumes_Å3": {"Mn": 11.9, "Sn": 10.1, "O": 14.4}}, "structure": {"cell": {"a": 10.344, "b": 6.214, "c": 5.384, "beta": 102.25}, "sites": [["Mn", "4i", 0.2951, 0, 0.9089], ["Sn", "2a", 0, 0, 0], ["Sn", "4h", 0, 0.257, 0.5], ["O", "4i", 0.1016, 0, 0.3716], ["O", "4i", 0.3953, 0, 0.6162], ["O", "8j", 0.1187, 0.2252, 0.8676]], "relaxed_in": "r²SCAN+U (U = 1.7 eV on Mn)", "starting_structure": "a calculated one from the Alexandria database"}, "ground_state": {"method": "r²SCAN+U", "program": "our DFT code", "energy_above_hull_meV_per_atom": 57, "magnetic_order": "antiferromagnetic"}, "run_times": {"this_property": ["Our DFT code, r²SCAN+U single point with Bader charges (26 atoms, 108 k-points, spin-polarised): 29 s on 16 vCPUs (AMD EPYC)."]}}